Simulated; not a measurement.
{"formula": "FeCr2O4", "space_group": "Fd-3m", "property": "relaxed structure and ground state", "method": {"name": "BEEF-vdW", "program": "VASP 6.6.1", "in_general": "The crystal is relaxed with density functional theory in VASP, a plane-wave PAW code, using BEEF-vdW, a nonlocal van der Waals functional that was trained on molecules, solids and surfaces, with spin. DFT starts from a learned potential's guess (PET-MAD or PET-OMat) where that lies near the starting structure, and from the starting structure too where the guess goes far. A few collinear magnetic orders are tried wherever a moment survives, and the relaxation keeps the starting symmetry unless such an order lowers it. All this is at 0 K, for perfectly ordered crystals, without zero-point energy, spin–orbit coupling or a Hubbard U. VASP gives the energies, forces and stresses, and our own optimiser moves the atoms and the cell, with the stress corrected for the finite cutoff.", "caveats": ["The ground state's runs didn't search the filling of the open d or f shell, so a state of lower energy, perhaps with a gap, may have been missed."]}, "structure": {"origin_choice": 2, "cell": {"a": 8.45}, "sites": [["Fe", "8a", 0.125, 0.125, 0.125], ["Cr", "16d", 0.5, 0.5, 0.5], ["O", "32e", 0.2615, 0.2615, 0.2615]], "relaxed_in": "BEEF-vdW", "starting_structure": "a measured one from the Crystallography Open Database", "before_relaxation": {"space_group": "Fd-3m", "origin_choice": 2, "cell": {"a": 8.376}, "sites": [["Fe", "8a", 0.125, 0.125, 0.125], ["Cr", "16d", 0.5, 0.5, 0.5], ["O", "32e", 0.2627, 0.2627, 0.2627]]}}, "values": {"volume_Å3_per_atom": 10.77, "density_g_per_cm3": 4.93, "formation_energy_eV_per_atom": -1.772, "band_gap_eV": 0.0, "magnetic_order": "ferrimagnetic", "net_spin_moment_μB_per_formula_unit": 2.0, "largest_atomic_spin_moment_μB": 3.19}, "measured": ["Measured at an unlisted temperature: a = 8.376 Å (Lenaz et al., Physics and Chemistry of Minerals, 2004; COD 9007325). The relaxed volume is 2.7% larger. In the measured cell, the relaxed fractional coordinates put every atom within 0.02 Å of its measured place."], "notes_on_the_results": {"notes": ["Relaxed FeCr₂O₄: space group Fd-3m, 14 atoms in the primitive cell, 10.77 Å³ per atom, 4.93 g/cm³", "Neighbours: Fe has 4 O at 2.00 Å [FeO₄ tetrahedron]. Cr has 6 O at 2.02 Å [CrO₆ octahedron, angles 84 to 96°]. O has 1 Fe at 2.00 Å and 3 Cr at 2.02 Å. The shortest Cr–Cr distance is 2.99 Å, Fe–Cr 3.50 Å and Fe–Fe 3.66 Å.", "Formation energy: −1.772 eV per atom, from ferromagnetic bcc Fe (space group Im-3m), antiferromagnetic bcc Cr (space group Im-3m) and O₂ molecules.", "Magnetism: undecided, since the lowest states are too close to rank with confidence. One has a net moment of 1.0 μB per formula unit, and the results here are for another, which is ferrimagnetic, with a net moment of 2.00 μB per formula unit (μ₀M = 0.309 T). Spins are parallel out to 2.99 Å, and opposed in all of the Cr–Fe pairs at 3.50 Å and in none of the Fe–Fe pairs at 3.66 Å. The moments within atomic spheres, whose radii are about 0.4 of each atom's shortest bond and so grow with it, are Fe −3.19, Cr 2.47, O −0.07 μB.", "This is the lowest state found from 19 collinear starts. On the structure to which parallel spins first relaxed, rougher runs with fewer k-points give the states these energies in meV per Fe or Cr atom, by the share of pairs that are opposed: this order (none of Cr–Cr at 3.00 Å, all of Cr–Fe at 3.52 Å and none of Fe–Fe at 3.68 Å), −99; half of Cr–Cr at 3.00 Å, 3/4 of Cr–Fe at 3.52 Å and none of Fe–Fe at 3.68 Å, −92; 2/3 of Cr–Cr at 3.00 Å, half of Cr–Fe at 3.52 Å and half of Fe–Fe at 3.68 Å, −79; parallel, 0. With each relaxed and with the full k-points, this state lies 92 meV per Fe or Cr atom below parallel spins. The list leaves out further states, from −74 up.", "Parallel spins gain 9.6 meV per Fe or Cr atom on leaving the crystal's symmetry, under which the electrons share a degenerate level's orbitals equally. That comes from filling some of those orbitals rather than others, together with the distortion, and mostly from the filling if the atoms hardly move. The comparison of the orders allows for it.", "Band gap (BEEF-vdW): none, so it is a metal. The density of states at the Fermi level, averaged over about 0.1 eV, is 0.84 per eV per atom. Its spin polarisation is 100%, in favour of the majority spin. It is a half-metal: the minority spin has a gap of 2.14 eV, with the Fermi level 1.67 eV above the gap's lower edge."]}, "run_times": {"this_calculation": ["VASP, BEEF-vdW single point, 24 runs (14 atoms): from 37 s (3×3×3 k-mesh, spin-polarised, light settings) to 6.4 min (432 k-points, spin-polarised) on 16 vCPUs, summing to 68 min.", "VASP, BEEF-vdW single point, 3 runs (28 atoms, spin-polarised): from 3.6 min (64 k-points, light settings) to 36 min (216 k-points) on 32 vCPUs, summing to 45 min.", "The learned potential PET-OMat, finite-difference Hessian to precondition DFT's relaxation, 6 runs: from 9 s (14 atoms) to 14 s (28 atoms) on 4 vCPUs (AMD EPYC), summing to 65 s.", "VASP, BEEF-vdW relaxation, 5 runs (14 atoms, spin-polarised): from 6.3 min (5×5×5 k-mesh, 4 steps) to 12 min (7×7×7 k-mesh, 3 steps) on 16 vCPUs, summing to 46 min.", "VASP, BEEF-vdW relaxation (28 atoms, 36 k-points, spin-polarised, 4 steps): 36 min on 32 vCPUs (AMD EPYC).", "VASP, BEEF-vdW single point with band energies (14 atoms, 432 k-points, bands at 49 k-points, spin-polarised): 4.6 min on 16 vCPUs (AMD EPYC).", "Together these used 75 vCPU-hours."]}}